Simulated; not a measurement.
{"formula": "Sr2OI2", "space_group": "Ibam", "property": "Seebeck coefficient against doping and temperature", "of": {"carriers": "holes"}, "method": {"name": "Boltzmann equation at a constant relaxation time, on r²SCAN's bands with spin–orbit coupling and without rVV10", "program": "The DFT code and BoltzTraP2 26.3.1", "known_error": "In our only tests with gaps over 1 eV in r²SCAN, on three oxides and TiCoSb, whose gaps reach 2.2 eV, it fell short of all 14 measured coefficients, typically by a third."}, "notes": ["BoltzTraP2 interpolated the bands from 130 k-points that symmetry leaves distinct, and misses further points near the edges by about 2 meV.", "Each mass is that of one parabolic band with as many holes and the same conductivity or Seebeck coefficient.", "The values without an axis are for grains of all orientations side by side.", "While one sign of carrier conducts, the coefficient depends on how the relaxation time changes with energy, and not on its length. The second set of values has scattering in proportion to the density of states, which in doped crystals missed measurements by more, nearly always falling short, and sometimes had the wrong sign.", "The highest power factor is sought among the dopings of 10¹⁷ to 10²¹ per cm³ that give the coefficient the carriers' own sign, and leave the Fermi level within 0.5 eV of the gap.", "Doping only moves the Fermi level in the static crystal's bands, which is crude at 10²¹ per cm³. Phonon drag and polarons are left out, and whether the crystal can be so doped or so heated isn't calculated.", "The remaining notes are on the crystal's structure and ground state.", "The gap in r²SCAN+rVV10 is typically 20 to 30% too narrow, by our tests.", "With spin–orbit coupling a gap in r²SCAN+rVV10 is usually too narrow, so it needn't be nearer the real one than the gap without."], "values": {"net_doping_per_cm3": [1e+18, 1e+19, 1e+20, 1e+21], "seebeck_coefficient_microvolt_per_K": {"300 K": [527, 334, 175, 86], "600 K": [682, 485, 295, 130], "900 K": [749, 551, 354, 169]}, "seebeck_coefficient_with_scattering_by_density_of_states_microvolt_per_K": {"300 K": [432, 237, 68, -21], "600 K": [566, 368, 177, 23], "900 K": [645, 447, 251, 73]}, "seebeck_coefficient_by_axis_microvolt_per_K": {"a": {"300 K": [526, 332, 174, 77], "600 K": [675, 477, 286, 120], "900 K": [742, 544, 348, 163]}, "b": {"300 K": [541, 347, 184, 66], "600 K": [677, 480, 287, 116], "900 K": [741, 542, 346, 160]}, "c": {"300 K": [525, 331, 174, 97], "600 K": [688, 491, 301, 140], "900 K": [755, 557, 360, 175]}}, "conductivity_over_relaxation_time_1e18_per_ohm_m_s": {"300 K": [0.023, 0.23, 1.9, 11], "600 K": [0.012, 0.12, 1.1, 7.8], "900 K": [0.0074, 0.074, 0.72, 5.8]}, "conductivity_over_relaxation_time_by_axis_1e18_per_ohm_m_s": {"a": {"300 K": [0.024, 0.23, 1.9, 11], "600 K": [0.012, 0.12, 1.1, 7.3], "900 K": [0.007, 0.07, 0.68, 5.3]}, "b": {"300 K": [0.009, 0.088, 0.79, 4.6], "600 K": [0.0047, 0.047, 0.44, 3.0], "900 K": [0.0029, 0.029, 0.28, 2.2]}, "c": {"300 K": [0.037, 0.36, 3.0, 18], "600 K": [0.019, 0.19, 1.8, 13], "900 K": [0.012, 0.12, 1.2, 9.9]}}, "fermi_level_below_the_valence_band_top_eV": {"300 K": [-0.09, -0.03, 0.04, 0.14], "600 K": [-0.28, -0.16, -0.03, 0.11], "900 K": [-0.5, -0.32, -0.14, 0.06]}, "conductivity_mass_in_electron_masses": {"300 K": [1.2, 1.2, 1.5, 2.6], "600 K": [2.4, 2.4, 2.5, 3.6], "900 K": [3.8, 3.8, 3.9, 4.9]}, "seebeck_mass_in_electron_masses": {"300 K": [1.3, 1.3, 1.7, 3.0], "600 K": [2.2, 2.2, 2.3, 2.5], "900 K": [2.4, 2.4, 2.4, 2.4]}, "highest_power_factor_over_relaxation_time_1e10_W_per_m_K2_s": {"300 K": 9.0, "600 K": 14, "900 K": 17}, "doping_at_that_power_factor_per_cm3": {"300 K": 6e+20, "600 K": 6e+20, "900 K": 8e+20}, "seebeck_coefficient_at_that_power_factor_microvolt_per_K": {"300 K": 107, "600 K": 169, "900 K": 184}, "gap_of_these_bands_eV": 3.53}, "structure": {"cell": {"a": 7.379, "b": 13.063, "c": 6.485}, "sites": [["Sr", "8j", 0.1719, 0.0902, 0], ["O", "4a", 0, 0, 0.25], ["I", "8j", 0.1513, 0.3493, 0]], "relaxed_in": "r²SCAN+rVV10", "starting_structure": "a measured one from the Crystallography Open Database"}, "ground_state": {"method": "r²SCAN+rVV10", "program": "dft", "energy_above_hull_meV_per_atom": 0, "magnetic_order": "none"}, "notes_on_the_results": {"notes": ["The bands have a gap of 3.53 eV, against a gap of 3.69 eV without spin–orbit coupling.", "Within 0.3 eV of their top, the valence bands have maxima at Γ (one valley), at a point near k = (0, 0.99, 0.26) (2 valleys, 0.10 eV lower) and at Γ (one valley, 0.26 eV lower). Here k is in the reciprocal axes of the conventional cell. Valleys with a barrier of under 15 meV between them count as one."]}, "run_times": {"this_property": ["r²SCAN single point, 2 runs (10 atoms): 6 s (32 k-points) and 13 s (135 k-points) on 4 vCPUs (AMD EPYC).", "r²SCAN single point with band energies, 3 runs (10 atoms, 32 k-points): from 10 s (bands at 10 k-points) to 20 s (bands at 62 k-points) on 4 vCPUs (AMD EPYC), summing to 42 s.", "r²SCAN+SOC single point with band energies, 3 runs (10 atoms, 32 k-points): from 13 s (bands at 30 k-points) to 35 s (bands at 88 k-points) on 16 vCPUs (AMD EPYC), summing to 74 s.", "BoltzTraP2, band interpolation and Boltzmann transport (10 atoms, 12 bands, 130 irreducible k-points): 6 s on 4 vCPUs (AMD EPYC).", "BoltzTraP2, band interpolation and search for valleys (10 atoms, 12 bands, 130 irreducible k-points): 3 s on 4 vCPUs (AMD EPYC).", "Together these used 24 vCPU-minutes."]}}